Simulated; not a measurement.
{"formula": "CaSiO3", "space_group": "P-1", "property": "shifts of the vibrations at Γ with pressure", "method": {"name": "harmonic modes at Γ, from force constants by perturbation theory in r²SCAN, in cells with 2% less and more volume, with the shape and atoms relaxed", "program": "The DFT code, with our own scripts for the modes and their slopes", "known_error": "In our tests on 14 insulators without moments, half of 62 measured slopes, all under 10 cm⁻¹ per GPa, were met within 0.4, and nine in ten within 1.1."}, "notes": ["A Grüneisen parameter is −d ln ν/d ln V, and a slope is that times the frequency over the bulk modulus, both at zero pressure and 0 K.", "In our tests, two codes' Grüneisen parameters differed by up to 0.15 for lines above 170 cm⁻¹, and mostly by up to 0.4 for those from 90 to 150, and none under 90 was compared. For a line near 90 cm⁻¹ that pressure softens fast, they were −5.9 and −4.4.", "Polar modes are taken at their transverse frequencies.", "The cell's angles change too, so the axes' changes needn't add up to the volume's.", "The remaining notes are on the crystal's structure and ground state.", "The gap in r²SCAN is typically 20 to 30% too narrow, by our tests."], "values": {"highest_mode_slope_cm-1_per_GPa": 6.3, "highest_mode_gruneisen_parameter": 0.6, "least_gruneisen_parameter_of_modes_from_50_cm-1": -2.9, "modes": [{"frequency_cm-1": 81, "symmetry": "Ag", "allowed_in": "Raman", "gruneisen_parameter": -2.7, "slope_cm-1_per_GPa": -2.2, "kinetic_energy_and_motion": "Ca 41%, O 38%, Si 21%"}, {"frequency_cm-1": 102, "symmetry": "Ag", "allowed_in": "Raman", "gruneisen_parameter": -2.9, "slope_cm-1_per_GPa": -3.0, "kinetic_energy_and_motion": "O 62%, Ca 28%"}, {"frequency_cm-1": 108, "symmetry": "Au", "allowed_in": "infrared", "gruneisen_parameter": -2.5, "slope_cm-1_per_GPa": -2.6, "kinetic_energy_and_motion": "O 62%, Ca 22%, Si 16%"}, {"frequency_cm-1": 109, "symmetry": "Ag", "allowed_in": "Raman", "gruneisen_parameter": -1.2, "slope_cm-1_per_GPa": -1.3, "kinetic_energy_and_motion": "O 55%, Si 31%"}, {"frequency_cm-1": 111, "symmetry": "Ag", "allowed_in": "Raman", "gruneisen_parameter": -0.3, "slope_cm-1_per_GPa": -0.3, "kinetic_energy_and_motion": "O 51%, Ca 32%, Si 18%"}, {"frequency_cm-1": 135, "symmetry": "Au", "allowed_in": "infrared", "gruneisen_parameter": 1.9, "slope_cm-1_per_GPa": 2.6, "kinetic_energy_and_motion": "Ca 63%, O 33%"}, {"frequency_cm-1": 145, "symmetry": "Au", "allowed_in": "infrared", "gruneisen_parameter": -1.3, "slope_cm-1_per_GPa": -1.8, "kinetic_energy_and_motion": "O 67%, Ca 25%"}, {"frequency_cm-1": 149, "symmetry": "Ag", "allowed_in": "Raman", "gruneisen_parameter": -0.3, "slope_cm-1_per_GPa": -0.5, "kinetic_energy_and_motion": "O 52%, Ca 41%"}, {"frequency_cm-1": 155, "symmetry": "Au", "allowed_in": "infrared", "gruneisen_parameter": -0.5, "slope_cm-1_per_GPa": -0.8, "kinetic_energy_and_motion": "O 48%, Ca 45%"}, {"frequency_cm-1": 158, "symmetry": "Ag", "allowed_in": "Raman", "gruneisen_parameter": -1.1, "slope_cm-1_per_GPa": -1.8, "kinetic_energy_and_motion": "O 55%, Ca 40%"}, {"frequency_cm-1": 166, "symmetry": "Au", "allowed_in": "infrared", "gruneisen_parameter": 0.0, "slope_cm-1_per_GPa": -0.1, "kinetic_energy_and_motion": "O 64%, Ca 29%"}, {"frequency_cm-1": 166, "symmetry": "Ag", "allowed_in": "Raman", "gruneisen_parameter": 0.7, "slope_cm-1_per_GPa": 1.1, "kinetic_energy_and_motion": "O 50%, Ca 36%"}, {"frequency_cm-1": 168, "symmetry": "Ag", "allowed_in": "Raman", "gruneisen_parameter": 1.7, "slope_cm-1_per_GPa": 2.9, "kinetic_energy_and_motion": "Ca 58%, O 33%"}, {"frequency_cm-1": 178, "symmetry": "Ag", "allowed_in": "Raman", "gruneisen_parameter": 0.35, "slope_cm-1_per_GPa": 0.6, "kinetic_energy_and_motion": "O 65%, Si 19%, Ca 17%"}, {"frequency_cm-1": 182, "symmetry": "Au", "allowed_in": "infrared", "gruneisen_parameter": 1.08, "slope_cm-1_per_GPa": 1.9, "kinetic_energy_and_motion": "O 57%, Ca 39%"}, {"frequency_cm-1": 190, "symmetry": "Ag", "allowed_in": "Raman", "gruneisen_parameter": 1.61, "slope_cm-1_per_GPa": 3.0, "kinetic_energy_and_motion": "O 44%, Ca 32%, Si 23%"}, {"frequency_cm-1": 199, "symmetry": "Ag", "allowed_in": "Raman", "gruneisen_parameter": 1.87, "slope_cm-1_per_GPa": 3.7, "kinetic_energy_and_motion": "Ca 82%"}, {"frequency_cm-1": 209, "symmetry": "Au", "allowed_in": "infrared", "gruneisen_parameter": 1.11, "slope_cm-1_per_GPa": 2.3, "kinetic_energy_and_motion": "O 47%, Ca 42%"}, {"frequency_cm-1": 212, "symmetry": "Au", "allowed_in": "infrared", "gruneisen_parameter": 0.94, "slope_cm-1_per_GPa": 2.0, "kinetic_energy_and_motion": "Ca 63%, O 30%"}, {"frequency_cm-1": 223, "symmetry": "Ag", "allowed_in": "Raman", "gruneisen_parameter": 1.46, "slope_cm-1_per_GPa": 3.2, "kinetic_energy_and_motion": "Ca 48%, O 44%"}, {"frequency_cm-1": 224, "symmetry": "Au", "allowed_in": "infrared", "gruneisen_parameter": 1.41, "slope_cm-1_per_GPa": 3.1, "kinetic_energy_and_motion": "Ca 45%, O 41%"}, {"frequency_cm-1": 235, "symmetry": "Ag", "allowed_in": "Raman", "gruneisen_parameter": 2.18, "slope_cm-1_per_GPa": 5.0, "kinetic_energy_and_motion": "Ca 57%, O 38%"}, {"frequency_cm-1": 237, "symmetry": "Au", "allowed_in": "infrared", "gruneisen_parameter": 1.71, "slope_cm-1_per_GPa": 4.0, "kinetic_energy_and_motion": "O 53%, Ca 40%"}, {"frequency_cm-1": 249, "symmetry": "Ag", "allowed_in": "Raman", "gruneisen_parameter": 1.48, "slope_cm-1_per_GPa": 3.6, "kinetic_energy_and_motion": "Ca 59%, O 35%"}, {"frequency_cm-1": 250, "symmetry": "Au", "allowed_in": "infrared", "gruneisen_parameter": 1.62, "slope_cm-1_per_GPa": 4.0, "kinetic_energy_and_motion": "Ca 51%, O 39%"}, {"frequency_cm-1": 252, "symmetry": "Ag", "allowed_in": "Raman", "gruneisen_parameter": 1.57, "slope_cm-1_per_GPa": 3.9, "kinetic_energy_and_motion": "O 46%, Ca 42%"}, {"frequency_cm-1": 266, "symmetry": "Ag", "allowed_in": "Raman", "gruneisen_parameter": 1.74, "slope_cm-1_per_GPa": 4.6, "kinetic_energy_and_motion": "O 66%, Ca 29%"}, {"frequency_cm-1": 266, "symmetry": "Au", "allowed_in": "infrared", "gruneisen_parameter": 1.84, "slope_cm-1_per_GPa": 4.8, "kinetic_energy_and_motion": "Ca 62%, O 34%"}, {"frequency_cm-1": 274, "symmetry": "Au", "allowed_in": "infrared", "gruneisen_parameter": 1.46, "slope_cm-1_per_GPa": 3.9, "kinetic_energy_and_motion": "O 48%, Ca 44%"}, {"frequency_cm-1": 277, "symmetry": "Au", "allowed_in": "infrared", "gruneisen_parameter": 1.12, "slope_cm-1_per_GPa": 3.1, "kinetic_energy_and_motion": "O 46%, Ca 44%"}, {"frequency_cm-1": 281, "symmetry": "Ag", "allowed_in": "Raman", "gruneisen_parameter": 1.34, "slope_cm-1_per_GPa": 3.7, "kinetic_energy_and_motion": "Ca 57%, O 28%, Si 16%"}, {"frequency_cm-1": 289, "symmetry": "Au", "allowed_in": "infrared", "gruneisen_parameter": 1.43, "slope_cm-1_per_GPa": 4.1, "kinetic_energy_and_motion": "O 55%, Ca 31%"}, {"frequency_cm-1": 291, "symmetry": "Ag", "allowed_in": "Raman", "gruneisen_parameter": 1.02, "slope_cm-1_per_GPa": 2.9, "kinetic_energy_and_motion": "O 59%, Ca 33%"}, {"frequency_cm-1": 300, "symmetry": "Au", "allowed_in": "infrared", "gruneisen_parameter": 1.34, "slope_cm-1_per_GPa": 3.9, "kinetic_energy_and_motion": "O 66%, Ca 30%"}, {"frequency_cm-1": 303, "symmetry": "Au", "allowed_in": "infrared", "gruneisen_parameter": 1.91, "slope_cm-1_per_GPa": 5.7, "kinetic_energy_and_motion": "Ca 52%, O 43%"}, {"frequency_cm-1": 303, "symmetry": "Ag", "allowed_in": "Raman", "gruneisen_parameter": 0.88, "slope_cm-1_per_GPa": 2.6, "kinetic_energy_and_motion": "O 60%, Ca 35%"}, {"frequency_cm-1": 318, "symmetry": "Ag", "allowed_in": "Raman", "gruneisen_parameter": 1.8, "slope_cm-1_per_GPa": 5.6, "kinetic_energy_and_motion": "O 61%, Ca 33%"}, {"frequency_cm-1": 327, "symmetry": "Ag", "allowed_in": "Raman", "gruneisen_parameter": 1.02, "slope_cm-1_per_GPa": 3.3, "kinetic_energy_and_motion": "O 78%"}, {"frequency_cm-1": 327, "symmetry": "Au", "allowed_in": "infrared", "gruneisen_parameter": 1.21, "slope_cm-1_per_GPa": 3.9, "kinetic_energy_and_motion": "O 77%, Ca 15%"}, {"frequency_cm-1": 330, "symmetry": "Au", "allowed_in": "infrared", "gruneisen_parameter": 0.9, "slope_cm-1_per_GPa": 2.9, "kinetic_energy_and_motion": "O 69%, Si 17%"}, {"frequency_cm-1": 335, "symmetry": "Ag", "allowed_in": "Raman", "gruneisen_parameter": 1.45, "slope_cm-1_per_GPa": 4.8, "kinetic_energy_and_motion": "O 75%, Ca 18%"}, {"frequency_cm-1": 339, "symmetry": "Ag", "allowed_in": "Raman", "gruneisen_parameter": 0.98, "slope_cm-1_per_GPa": 3.3, "kinetic_energy_and_motion": "O 78%"}, {"frequency_cm-1": 343, "symmetry": "Au", "allowed_in": "infrared", "gruneisen_parameter": 0.73, "slope_cm-1_per_GPa": 2.5, "kinetic_energy_and_motion": "O 92%"}, {"frequency_cm-1": 387, "symmetry": "Ag", "allowed_in": "Raman", "gruneisen_parameter": 0.41, "slope_cm-1_per_GPa": 1.6, "kinetic_energy_and_motion": "O 93%"}, {"frequency_cm-1": 390, "symmetry": "Au", "allowed_in": "infrared", "gruneisen_parameter": 0.97, "slope_cm-1_per_GPa": 3.7, "kinetic_energy_and_motion": "O 81%"}, {"frequency_cm-1": 391, "symmetry": "Au", "allowed_in": "infrared", "gruneisen_parameter": 0.58, "slope_cm-1_per_GPa": 2.2, "kinetic_energy_and_motion": "O 91%"}, {"frequency_cm-1": 402, "symmetry": "Ag", "allowed_in": "Raman", "gruneisen_parameter": 1.15, "slope_cm-1_per_GPa": 4.5, "kinetic_energy_and_motion": "O 72%, Si 19%"}, {"frequency_cm-1": 405, "symmetry": "Au", "allowed_in": "infrared", "gruneisen_parameter": 1.07, "slope_cm-1_per_GPa": 4.3, "kinetic_energy_and_motion": "O 73%, Si 18%"}, {"frequency_cm-1": 411, "symmetry": "Ag", "allowed_in": "Raman", "gruneisen_parameter": 1.01, "slope_cm-1_per_GPa": 4.1, "kinetic_energy_and_motion": "O 75%, Si 16%"}, {"frequency_cm-1": 441, "symmetry": "Ag", "allowed_in": "Raman", "gruneisen_parameter": 0.71, "slope_cm-1_per_GPa": 3.1, "kinetic_energy_and_motion": "O 88%"}, {"frequency_cm-1": 441, "symmetry": "Au", "allowed_in": "infrared", "gruneisen_parameter": 0.37, "slope_cm-1_per_GPa": 1.6, "kinetic_energy_and_motion": "O 69%, Si 29%"}, {"frequency_cm-1": 448, "symmetry": "Au", "allowed_in": "infrared", "gruneisen_parameter": 0.4, "slope_cm-1_per_GPa": 1.8, "kinetic_energy_and_motion": "O 71%, Si 27%"}, {"frequency_cm-1": 456, "symmetry": "Au", "allowed_in": "infrared", "gruneisen_parameter": 0.15, "slope_cm-1_per_GPa": 0.7, "kinetic_energy_and_motion": "O 69%, Si 30%"}, {"frequency_cm-1": 464, "symmetry": "Ag", "allowed_in": "Raman", "gruneisen_parameter": 0.24, "slope_cm-1_per_GPa": 1.1, "kinetic_energy_and_motion": "O 65%, Si 33%"}, {"frequency_cm-1": 470, "symmetry": "Au", "allowed_in": "infrared", "gruneisen_parameter": 0.34, "slope_cm-1_per_GPa": 1.6, "kinetic_energy_and_motion": "O 68%, Si 28%"}, {"frequency_cm-1": 473, "symmetry": "Ag", "allowed_in": "Raman", "gruneisen_parameter": 0.39, "slope_cm-1_per_GPa": 1.8, "kinetic_energy_and_motion": "O 67%, Si 29%"}, {"frequency_cm-1": 485, "symmetry": "Ag", "allowed_in": "Raman", "gruneisen_parameter": 0.22, "slope_cm-1_per_GPa": 1.0, "kinetic_energy_and_motion": "O 69%, Si 30%"}, {"frequency_cm-1": 493, "symmetry": "Ag", "allowed_in": "Raman", "gruneisen_parameter": 0.39, "slope_cm-1_per_GPa": 1.9, "kinetic_energy_and_motion": "O 75%, Si 21%"}, {"frequency_cm-1": 502, "symmetry": "Au", "allowed_in": "infrared", "gruneisen_parameter": 0.5, "slope_cm-1_per_GPa": 2.5, "kinetic_energy_and_motion": "O 77%, Si 19%"}, {"frequency_cm-1": 506, "symmetry": "Ag", "allowed_in": "Raman", "gruneisen_parameter": 0.54, "slope_cm-1_per_GPa": 2.7, "kinetic_energy_and_motion": "O 79%, Si 18%"}, {"frequency_cm-1": 507, "symmetry": "Au", "allowed_in": "infrared", "gruneisen_parameter": 0.59, "slope_cm-1_per_GPa": 2.9, "kinetic_energy_and_motion": "O 79%, Si 19%"}, {"frequency_cm-1": 556, "symmetry": "Au", "allowed_in": "infrared", "gruneisen_parameter": 0.44, "slope_cm-1_per_GPa": 2.4, "kinetic_energy_and_motion": "O 75%, Si 22%"}, {"frequency_cm-1": 575, "symmetry": "Ag", "allowed_in": "Raman", "gruneisen_parameter": 0.49, "slope_cm-1_per_GPa": 2.8, "kinetic_energy_and_motion": "O 77%, Si 19%"}, {"frequency_cm-1": 632, "symmetry": "Ag", "allowed_in": "Raman", "gruneisen_parameter": 0.53, "slope_cm-1_per_GPa": 3.3, "kinetic_energy_and_motion": "O 68%, Si 32%"}, {"frequency_cm-1": 637, "symmetry": "Au", "allowed_in": "infrared", "gruneisen_parameter": 0.59, "slope_cm-1_per_GPa": 3.7, "kinetic_energy_and_motion": "O 67%, Si 31%"}, {"frequency_cm-1": 682, "symmetry": "Au", "allowed_in": "infrared", "gruneisen_parameter": 0.45, "slope_cm-1_per_GPa": 3.0, "kinetic_energy_and_motion": "Si 65%, O 34%"}, {"frequency_cm-1": 686, "symmetry": "Ag", "allowed_in": "Raman", "gruneisen_parameter": 0.38, "slope_cm-1_per_GPa": 2.6, "kinetic_energy_and_motion": "Si 69%, O 30%"}, {"frequency_cm-1": 688, "symmetry": "Au", "allowed_in": "infrared", "gruneisen_parameter": 0.4, "slope_cm-1_per_GPa": 2.7, "kinetic_energy_and_motion": "Si 69%, O 31%"}, {"frequency_cm-1": 707, "symmetry": "Ag", "allowed_in": "Raman", "gruneisen_parameter": 0.52, "slope_cm-1_per_GPa": 3.6, "kinetic_energy_and_motion": "Si 62%, O 37%"}, {"frequency_cm-1": 890, "symmetry": "Ag", "allowed_in": "Raman", "gruneisen_parameter": 0.72, "slope_cm-1_per_GPa": 6.3, "kinetic_energy_and_motion": "O 69%, Si 31%; stretches Si–O"}, {"frequency_cm-1": 892, "symmetry": "Au", "allowed_in": "infrared", "gruneisen_parameter": 0.72, "slope_cm-1_per_GPa": 6.3, "kinetic_energy_and_motion": "O 71%, Si 29%; stretches Si–O"}, {"frequency_cm-1": 901, "symmetry": "Au", "allowed_in": "infrared", "gruneisen_parameter": 0.67, "slope_cm-1_per_GPa": 6.0, "kinetic_energy_and_motion": "O 72%, Si 28%; stretches Si–O"}, {"frequency_cm-1": 907, "symmetry": "Ag", "allowed_in": "Raman", "gruneisen_parameter": 0.67, "slope_cm-1_per_GPa": 6.0, "kinetic_energy_and_motion": "O 72%, Si 28%; stretches Si–O"}, {"frequency_cm-1": 935, "symmetry": "Au", "allowed_in": "infrared", "gruneisen_parameter": 0.74, "slope_cm-1_per_GPa": 6.8, "kinetic_energy_and_motion": "O 79%, Si 21%; stretches Si–O"}, {"frequency_cm-1": 935, "symmetry": "Ag", "allowed_in": "Raman", "gruneisen_parameter": 0.74, "slope_cm-1_per_GPa": 6.8, "kinetic_energy_and_motion": "O 78%, Si 22%; stretches Si–O"}, {"frequency_cm-1": 954, "symmetry": "Au", "allowed_in": "infrared", "gruneisen_parameter": 0.6, "slope_cm-1_per_GPa": 5.7, "kinetic_energy_and_motion": "O 65%, Si 35%; stretches Si–O"}, {"frequency_cm-1": 968, "symmetry": "Ag", "allowed_in": "Raman", "gruneisen_parameter": 0.63, "slope_cm-1_per_GPa": 6.0, "kinetic_energy_and_motion": "O 70%, Si 30%; stretches Si–O"}, {"frequency_cm-1": 998, "symmetry": "Ag", "allowed_in": "Raman", "gruneisen_parameter": 0.6, "slope_cm-1_per_GPa": 5.9, "kinetic_energy_and_motion": "O 59%, Si 40%; stretches Si–O"}, {"frequency_cm-1": 1007, "symmetry": "Au", "allowed_in": "infrared", "gruneisen_parameter": 0.63, "slope_cm-1_per_GPa": 6.3, "kinetic_energy_and_motion": "O 61%, Si 39%; stretches Si–O"}, {"frequency_cm-1": 1012, "symmetry": "Au", "allowed_in": "infrared", "gruneisen_parameter": 0.64, "slope_cm-1_per_GPa": 6.4, "kinetic_energy_and_motion": "O 65%, Si 35%; stretches Si–O"}, {"frequency_cm-1": 1020, "symmetry": "Ag", "allowed_in": "Raman", "gruneisen_parameter": 0.67, "slope_cm-1_per_GPa": 6.7, "kinetic_energy_and_motion": "O 57%, Si 43%; stretches Si–O"}, {"frequency_cm-1": 1024, "symmetry": "Ag", "allowed_in": "Raman", "gruneisen_parameter": 0.63, "slope_cm-1_per_GPa": 6.3, "kinetic_energy_and_motion": "O 73%, Si 27%; stretches Si–O"}, {"frequency_cm-1": 1025, "symmetry": "Au", "allowed_in": "infrared", "gruneisen_parameter": 0.65, "slope_cm-1_per_GPa": 6.5, "kinetic_energy_and_motion": "O 69%, Si 31%; stretches Si–O"}, {"frequency_cm-1": 1043, "symmetry": "Ag", "allowed_in": "Raman", "gruneisen_parameter": 0.58, "slope_cm-1_per_GPa": 6.0, "kinetic_energy_and_motion": "O 56%, Si 44%; stretches Si–O"}, {"frequency_cm-1": 1068, "symmetry": "Au", "allowed_in": "infrared", "gruneisen_parameter": 0.65, "slope_cm-1_per_GPa": 6.8, "kinetic_energy_and_motion": "O 77%, Si 23%; stretches Si–O"}, {"frequency_cm-1": 1070, "symmetry": "Ag", "allowed_in": "Raman", "gruneisen_parameter": 0.68, "slope_cm-1_per_GPa": 7.2, "kinetic_energy_and_motion": "O 84%, Si 15%; stretches Si–O"}, {"frequency_cm-1": 1070, "symmetry": "Au", "allowed_in": "infrared", "gruneisen_parameter": 0.6, "slope_cm-1_per_GPa": 6.3, "kinetic_energy_and_motion": "O 64%, Si 35%; stretches Si–O"}], "bulk_modulus_GPa": 101, "percent_change_of_axes_for_1_percent_of_volume": {"a": 0.35, "b": 0.26, "c": 0.41}}, "measured": ["Measured on CaSiO3 (perovskite, Pm-3m): bulk modulus 232 GPa (298 K, isothermal).", "Measured on CaSiO3 (perovskite, Pm-3m): bulk modulus 246 GPa (from high-pressure compression data, K0' = 4, not quenchable).", "Measured on CaSiO3 (cubic perovskite, Pm-3m): bulk modulus 236 GPa (300 K, isothermal, compression)."], "structure": {"cell": {"a": 7.075, "b": 7.32, "c": 7.925, "alpha": 103.42, "beta": 95.33, "gamma": 90.05}, "sites": [["Ca", "2i", 0.0289, 0.2509, 0.0054], ["Ca", "2i", 0.2602, 0.9235, 0.6996], ["Ca", "2i", 0.2633, 0.4293, 0.7039], ["Si", "2i", 0.2302, 0.5462, 0.3152], ["Si", "2i", 0.2308, 0.1119, 0.3149], ["Si", "2i", 0.4434, 0.7763, 0.103], ["O", "2i", 0.0346, 0.5634, 0.1983], ["O", "2i", 0.0357, 0.036, 0.1963], ["O", "2i", 0.2348, 0.1266, 0.5183], ["O", "2i", 0.2358, 0.6328, 0.5199], ["O", "2i", 0.2724, 0.3208, 0.2801], ["O", "2i", 0.2998, 0.731, 0.9288], ["O", "2i", 0.3298, 0.2267, 0.9021], ["O", "2i", 0.4063, 0.6293, 0.2296], ["O", "2i", 0.4075, 0.9877, 0.2273]], "relaxed_in": "r²SCAN", "starting_structure": "a measured one from the Crystallography Open Database"}, "ground_state": {"method": "r²SCAN", "program": "dft", "energy_above_hull_meV_per_atom": 0, "magnetic_order": "none"}, "notes_on_the_results": {"notes": ["A separate calculation of its harmonic spectrum, by frozen waves, found no imaginary mode at its own wavevectors."]}, "run_times": {"this_property": ["r²SCAN relaxation in a fixed cell, 9 runs (30 atoms, 96 k-points): from 22 s (2 steps) to 47 s (5 steps) on 16 vCPUs (AMD EPYC), summing to 5.8 min.", "r²SCAN DFPT Γ-point phonons with their ground state, 3 runs (30 atoms, 24 k-points): 55 to 78 s each on 16 vCPUs (AMD EPYC), summing to 3.2 min.", "Together these used 2.4 vCPU-hours."]}}